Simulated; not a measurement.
{"formula": "HfZr4Cu", "space_group": "P4/mmm", "property": "orbital make-up of the electronic states", "method": {"name": "r²SCAN, with Löwdin's projections of the states", "program": "our DFT code", "known_error": "In our tests on 61 crystals, our DFT code and VASP agreed within 0.05 eV on a centre and 1 point on a share nine times in ten, but another choice of orbitals often changes a share by 10 to 60% of itself, and typically moves a centre by 0.1 eV, or by 0.3 for an early metal's d and 0.7 for a metal's p."}, "notes": ["Our DFT code projects the states on free atoms' orbitals, made orthogonal by Löwdin's method, and our own script averages over energy, so counts and shares are approximate.", "A shell's centre is the mean energy of the middle 80% of its filled states, over all its element's atoms, and its marks are the means around their 10% and 90% points. Its count includes its share of the bonds, so a formally empty shell has one too.", "Energies are from the Fermi level, and states are counted down to −12 eV, or −17 for Hf 5d and Zr 4d. A shell may have gaps between its marks, so its centre is a mean and needn't be a level. Weight in a distant band can pull a mark far out, and the centre too.", "Densities of states are of both spins, and are converged to about 5%, except beside narrow peaks and in dips. Those at the Fermi level are averaged over about 0.1 eV, so beside a steep edge they take in its tail.", "The rest of the states lies in shells that aren't named, such as most elements' outer s, or in no orbital, as between the atoms. Most metals' empty p shells aren't projected on, so their neighbours' counts and shares take in part of that weight.", "These states are calculated without spin–orbit coupling, which would split Hf 5d."], "structure": {"cell": {"a": 3.194, "c": 12.43}, "sites": [["Hf", "1a", 0, 0, 0], ["Zr", "2g", 0, 0, 0.361], ["Zr", "2h", 0.5, 0.5, 0.1805], ["Cu", "1d", 0.5, 0.5, 0.5]], "relaxed_in": "r²SCAN", "starting_structure": "a calculated one from the Alexandria database"}, "values": {"filled_shells": {"Hf 5d": {"electrons_per_atom": 3.0, "centre_eV": -1.5, "lower_mark_eV": -3.0, "upper_mark_eV": -0.3}, "Zr 4d": {"electrons_per_atom": 3.1, "centre_eV": -1.55, "lower_mark_eV": -3.5, "upper_mark_eV": -0.4}, "Cu 3d": {"electrons_per_atom": 9.6, "centre_eV": -3.53, "lower_mark_eV": -4.0, "upper_mark_eV": -2.6}}, "states_at_the_fermi_level_per_eV_per_atom": 1.12, "mean_states_per_eV_per_atom_in_ranges_from_the_fermi_level": {"−1.5 to 0 eV": 1.06, "−0.3 to 0 eV": 0.86, "0 to 0.3 eV": 1.24, "0 to 1.5 eV": 1.12}, "shares_at_the_fermi_level_percent": {"Zr 4d": 64, "Hf 5d": 18, "Cu 3d": 2, "the rest": 17}, "states_at_the_fermi_level_per_eV_per_atom_of_its_element": {"Hf 5d": 1.19, "Zr 4d": 1.08, "Cu 3d": 0.11}}, "ground_state": {"method": "r²SCAN", "program": "our DFT code", "energy_above_hull_meV_per_atom": 61, "magnetic_order": "none"}, "notes_on_the_results": {"notes": ["Within 1.5 eV of the Fermi level the density of states, per eV and atom and averaged over about 0.1 eV, is highest (1.36) at −0.85 eV. Within 1.5 eV of the Fermi level it is lowest (0.78) at −0.25 eV."]}, "run_times": {"this_property": ["Our DFT code, r²SCAN single point with density of states (6 atoms, 363 k-points, 2,646-point k-mesh for the density of states): 36 s on 4 vCPUs (AMD EPYC)."]}}